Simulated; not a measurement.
{"formula": "Tl4Y3BiSe8", "space_group": "R-3m", "property": "orbital make-up of the electronic states", "method": {"name": "r²SCAN+rVV10, with Löwdin's projections of the states", "program": "our DFT code", "known_error": "In our tests on 61 crystals, our DFT code and VASP agreed within 0.05 eV on a centre and 1 point on a share nine times in ten, but another choice of orbitals often changes a share by 10 to 60% of itself, and typically moves a centre by 0.1 eV, or by 0.3 for an early metal's d and 0.7 for a metal's p."}, "notes": ["Our DFT code projects the states on free atoms' orbitals, made orthogonal by Löwdin's method, and our own script averages over energy, so counts and shares are approximate.", "A shell's centre is the mean energy of the middle 80% of its filled states, over all its element's atoms, and its marks are the means around their 10% and 90% points. Its count includes its share of the bonds, so a formally empty shell has one too.", "Energies are from the valence-band top, and states are counted down to −17 eV. A shell may have gaps between its marks, so its centre is a mean and needn't be a level. Weight in a distant band can pull a mark far out, and the centre too.", "The shares of the highest filled and the lowest empty state are means over any states that are degenerate with them. Those within 0.3 eV can differ, since a flatter band nearby can outweigh that state.", "The rest of the states lies in shells that aren't named, such as most elements' outer s, or in no orbital, as between the atoms. Most metals' empty p shells aren't projected on, so their neighbours' counts and shares take in part of that weight.", "The d shell of Y is wide enough to take in part of the neighbours' states, so its weight in the filled states can be too high.", "These states are calculated without spin–orbit coupling, which would split Bi 6p, Se 4p and Tl 6p, and could mix or swap the make-up of the band edges.", "The remaining notes are on the crystal's structure and ground state.", "Without spin–orbit coupling, the gap in r²SCAN+rVV10 of a compound of Pb, Bi or Po can be far wider than the real one, as it is in PbTe and Bi₂Te₃.", "With spin–orbit coupling a gap in r²SCAN+rVV10 is usually too narrow, so it needn't be nearer the real one than the gap without."], "structure": {"cell": {"a": 8.341, "c": 22.978}, "sites": [["Tl", "3a", 0, 0, 0], ["Tl", "9e", 0.5, 0, 0], ["Y", "9d", 0.5, 0, 0.5], ["Bi", "3b", 0, 0, 0.5], ["Se", "6c", 0, 0, 0.2353], ["Se", "18h", 0.1634, 0.8366, 0.0968]], "relaxed_in": "r²SCAN+rVV10", "starting_structure": "a calculated one from the Alexandria database"}, "values": {"filled_shells": {"Tl 6s": {"electrons_per_atom": 1.9, "centre_eV": -4.93, "lower_mark_eV": -6.3, "upper_mark_eV": -1.4}, "Tl 6p": {"electrons_per_atom": 0.9, "centre_eV": null, "lower_mark_eV": null, "upper_mark_eV": -2.0}, "Y 4d": {"electrons_per_atom": 1.8, "centre_eV": null, "lower_mark_eV": null, "upper_mark_eV": -1.5}, "Bi 6s": {"electrons_per_atom": 2.0, "centre_eV": -10.7, "lower_mark_eV": -13.9, "upper_mark_eV": -3.7}, "Bi 6p": {"electrons_per_atom": 2.2, "centre_eV": null, "lower_mark_eV": null, "upper_mark_eV": -2.6}, "Se 4p": {"electrons_per_atom": 4.7, "centre_eV": -2.62, "lower_mark_eV": -4.7, "upper_mark_eV": -1.4}}, "shares_within_0.3_eV_of_the_valence_band_top_percent": {"Se 4p": 74, "Tl 6s": 21, "Y 4d": 2, "Tl 6p": 1, "Bi 6p": 1, "the rest": 2}, "shares_within_0.3_eV_of_the_conduction_band_bottom_percent": {"Tl 6p": 48, "Bi 6p": 24, "Se 4p": 10, "Y 4d": 3, "Tl 6s": 1, "the rest": 14}, "shares_of_the_highest_filled_state_percent": {"Se 4p": 76, "Tl 6s": 21, "Bi 6p": 1, "the rest": 2}, "shares_of_the_lowest_empty_state_percent": {"Tl 6p": 52, "Bi 6p": 23, "Se 4p": 11, "the rest": 14}}, "ground_state": {"method": "r²SCAN+rVV10", "program": "our DFT code", "energy_above_hull_meV_per_atom": 3, "magnetic_order": "none"}, "notes_on_the_results": {"notes": ["Part of Tl 6p lies far down, among the s bands, which pull its lower mark down to −13.0 eV, and can pull its centre too, which comes out at −4.93 eV, so neither is given as a value.", "Part of Y 4d lies far down, among the s bands, which pull its lower mark down to −11.8 eV, and can pull its centre too, which comes out at −3.61 eV, so neither is given as a value.", "Part of Bi 6p lies far down, among the s bands, which pull its lower mark down to −11.3 eV, and can pull its centre too, which comes out at −4.50 eV, so neither is given as a value."]}, "run_times": {"this_property": ["Our DFT code, r²SCAN+rVV10 single point with density of states (16 atoms, 4×4×4 k-mesh, 8×8×8 k-mesh for the density of states): 54 s on 16 vCPUs (Intel Xeon)."]}}